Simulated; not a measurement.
{"formula": "CsSc5S8", "space_group": "C2/m", "property": "band gap", "method": {"name": "HSE06, without phonons or spin–orbit coupling, but for the values that name the coupling", "program": "dft", "known_error": "In our tests on 150 semiconductors to which it gave 1 to 4 eV, HSE06 missed the measured gap by 0.3 eV on average, and was up to about 1 eV too narrow in ionic ones."}, "notes": ["HSE06's band edges were sought on its k-mesh, at points where the ground state's bands lie at or near their edges, and where its own levels pointed to a narrower gap. So a place that symmetry doesn't fix is usually taken from those bands, and is only rough.", "Coordinates of k are in the reciprocal axes of the conventional cell."], "structure": {"cell": {"a": 19.163, "b": 3.744, "c": 9.324, "beta": 104.41}, "sites": [["Cs", "2a", 0, 0, 0], ["Sc", "2d", 0, 0.5, 0.5], ["Sc", "4i", 0.1574, 0, 0.4653], ["Sc", "4i", 0.2047, 0, 0.8416], ["S", "4i", 0.0778, 0, 0.6504], ["S", "4i", 0.2658, 0, 0.3469], ["S", "4i", 0.3301, 0, 0.0108], ["S", "4i", 0.4146, 0, 0.6753]], "relaxed_in": "r²SCAN", "starting_structure": "a calculated one from the Alexandria database"}, "values": {"band_gap_eV": 2.54, "gap_type": "indirect", "valence_top_at": "zone-boundary point k = (0, 0, 0.5)", "conduction_bottom_at": "zone-boundary point k = (0.5, 0.5, −0.5)", "least_direct_gap_eV": 2.71, "least_direct_gap_at": "near k = (0.1, 0, 0.33)", "band_gap_with_spin_orbit_eV": 2.53}, "ground_state": {"method": "r²SCAN", "program": "dft", "energy_above_hull_meV_per_atom": 2, "band_gap_eV": 1.87, "magnetic_order": "none"}, "notes_on_the_results": {"notes": ["The gap with spin–orbit coupling is HSE06's, less the 0.01 eV that the coupling takes from the gap in r²SCAN on this structure."]}, "run_times": {"this_property": ["HSE06 single point with band energies (14 atoms, 36 k-points, bands at 4 k-points): 42 s on 16 vCPUs (Intel Xeon).", "r²SCAN+SOC single point with band energies (14 atoms, 36 k-points, with a search for the band edges over many further k-points): 13 s on 16 vCPUs (AMD EPYC).", "Together these used 15 vCPU-minutes.", "Of these, the runs added for a study of the band edges with spin–orbit coupling (methods run: r²SCAN+SOC) used 3.5 vCPU-minutes.", "A calculation may also rest on runs that weren't added for it."]}}